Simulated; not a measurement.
{"formula": "BaAu2GeSe2S2", "space_group": "C2", "property": "electric field gradients and quadrupole couplings", "method": {"name": "r²SCAN+rVV10", "program": "dft", "known_error": "These runs use's own PAW data, which differ from the ground state's."}, "notes": ["The gradients are for atoms at rest. Vzz is the tensor's principal value of largest size. A coupling is the size of eQVzz/h, for the isotope's tabulated quadrupole moment Q (Stone, IAEA, INDC(NDS)-0833, 2021).", "Spin–orbit coupling is left out, which can move the gradients at and beside Au. In our tests it moved some heavy elements' by next to nothing, and Bi's in Bi₂Se₃ by over half."], "caution": "Some of these results are doubtful; see the notes after them.", "structure": {"cell": {"a": 10.296, "b": 7.807, "c": 6.536, "beta": 127.5}, "sites": [["Ba", "2a", 0, 0, 0], ["Au", "4c", 0.1781, 0.4825, 0.16], ["Ge", "2b", 0, 0.487, 0.5], ["Se", "4c", 0.1684, 0.6654, 0.4557], ["S", "4c", 0.1619, 0.3191, 0.8477]], "relaxed_in": "r²SCAN+rVV10", "starting_structure": "a calculated one from the Open Quantum Materials Database"}, "values": {"sites": {"Ba": {"Vzz_1e21_V_per_m2": -6.64, "asymmetry": 0.71, "isotope": "137Ba", "quadrupole_coupling_size_MHz": 37.9, "highest_NQR_line_MHz": 20.5}, "Au": {"Vzz_1e21_V_per_m2": -42.5, "asymmetry": 0.06, "Vzz_axis": "along its bonds to S and Se", "isotope": "197Au", "quadrupole_coupling_size_MHz": 562, "highest_NQR_line_MHz": 281}, "Ge": {"Vzz_1e21_V_per_m2": 0.37, "asymmetry": 0.27, "isotope": "73Ge", "quadrupole_coupling_size_MHz": 1.77, "highest_NQR_line_MHz": 0.293}, "Se": {"Vzz_1e21_V_per_m2": -28.9, "asymmetry": 0.87}, "S": {"Vzz_1e21_V_per_m2": -12.6, "asymmetry": 0.9, "isotope": "33S", "quadrupole_coupling_size_MHz": 21.2, "highest_NQR_line_MHz": 12.0}}}, "ground_state": {"method": "r²SCAN+rVV10", "program": "dft", "energy_above_hull_meV_per_atom": 29, "magnetic_order": "none"}, "notes_on_the_results": {"notes": ["Among the atoms of Au, Vzz lies along 2 different directions.", "By Löwdin's projections in the DFT code, Au's d orbitals hold 9.70 electrons, and dxy + dx²−y² − (dxz + dyz)/2 − dz² is +0.20, with z along the axis of Vzz. These counts move charge from anions to cations, so they compare only between sites with like neighbours, and to about 0.03 electron. A positive imbalance makes Vzz more positive, but uneven p orbitals, which aren't counted, often outweigh it.", "The gradient at Au is less sure than the known error says. Those of linear gold(I) were 11 to 38% too small, and those of square-planar gold(III) up to 1.9 mm/s off, most of all where the measured one is near zero.", "Where the asymmetry is near 1, Vzz's sign and axis say little.", "The remaining notes are on the crystal's structure and ground state.", "At its size, the gap in r²SCAN+rVV10 is typically 20 to 40% too narrow, by our tests, and can be under half the real one."]}, "run_times": {"this_property": ["r²SCAN+rVV10 single point with electric field gradients (8 atoms, 192 k-points): 19 s on 4 vCPUs (Intel Xeon).", "r²SCAN+rVV10 single point (8 atoms, 192 k-points): 41 s on 4 vCPUs (AMD EPYC).", "Together these used 4.0 vCPU-minutes."]}}